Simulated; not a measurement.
{"formula": "Sc8CN3", "space_group": "R-3m", "property": "surface energy and work function", "of": {"face": "(0 0 0 1)", "termination": "4 Sc, with CN3 at 1.22 Å beneath it as cut"}, "method": {"name": "r²SCAN on a slab", "program": "dft", "known_error": "In our r²SCAN tests, work functions were 0.2 eV too low on average and up to 0.7 (37 faces of 16 crystals), and five elements' mean surface energies within 21% of measurement; compounds' are untested."}, "notes": ["The surface stress is rough: in our test on one face of a metal, it went from 0.8 to 1.9 N/m with the mesh and the thickness.", "The cut breaks 32.9 Sc–Sc (3.46 to 3.48 Å) bonds per nm², for the two new faces together.", "The slab is bare and stoichiometric. A learned potential (PET-OMat) chose its cut and starting positions, from which r²SCAN relaxed it. A reconstruction may have been missed, and no other thickness was tried."], "values": {"surface_energy_J_per_m2": 1.44, "work_function_eV": 4.41, "tensile_surface_stress_averaged_over_directions_N_per_m": 1.0, "outer_atoms_move_out_from_slab_middle_A": {"Sc": 0.01}}, "structure": {"cell": {"a": 6.489, "c": 16.127}, "sites": [["Sc", "6c", 0, 0, 0.2579], ["Sc", "18h", 0.1657, 0.8343, 0.5906], ["C", "3a", 0, 0, 0], ["N", "9e", 0.5, 0, 0]], "relaxed_in": "r²SCAN", "starting_structure": "a calculated one from the Alexandria database", "slab": {"atoms": 24, "thickness_A": 10.8, "surface_cell": {"a": 6.49, "b": 6.49, "gamma": 120.0}}}, "ground_state": {"method": "r²SCAN", "program": "dft", "energy_above_hull_meV_per_atom": 25, "magnetic_order": "none"}, "run_times": {"this_property": ["The learned potential PET-OMat, first guess at the structure, which DFT may not use (12 atoms): 9 s on 4 vCPUs (Intel Xeon).", "The learned potential PET-OMat, screening and relaxations of candidate slabs, 3 runs (at most 112 atoms): from 34 s (1 face) to 3.4 min (12 faces) on 16 vCPUs, summing to 5.3 min.", "r²SCAN relaxation in a fixed cell (24 atoms, 36 k-points, cell with vacuum, 7 steps): 36 s on 4 vCPUs (Intel Xeon 6975P-C).", "r²SCAN relaxation in a fixed cell, 2 runs (36 k-points, cell with vacuum): 66 s (36 atoms, 5 steps) and 1.9 min (48 atoms, 6 steps) on 16 vCPUs (AMD EPYC).", "r²SCAN single point, 4 runs: from 23 s (24 atoms, 81 k-points, cell with vacuum) to 2.5 min (12 atoms, 1,215 k-points) on 4 vCPUs (Intel Xeon 6975P-C), summing to 6.2 min.", "r²SCAN single point, 2 runs (cell with vacuum): 53 s (36 atoms, 81 k-points) and 74 s (48 atoms, 45 k-points) on 16 vCPUs (AMD EPYC).", "Together these used 3.2 vCPU-hours.", "These runs were for 3 cuts of its faces together."]}}